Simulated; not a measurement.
{"formula": "ScGa7N8", "space_group": "Cm", "property": "large polarons", "method": {"name": "r²SCAN, by Fröhlich's model and Feynman's solution of it, from the band masses, the Born charges and the vibrations at Γ", "program": "dft", "known_error": "In our tests on six simple semiconductors and halides, the electrons' coupling lay within 20% of the value that follows from measurements in five (listed by Devreese, arXiv:cond-mat/0004497) and was half of it in CuCl (whose measured phonon we took from memory), and holes, edges of d or f bands and compounds of Pb, Bi or Po weren't tested."}, "notes": ["Masses are in electron masses, at the polar phonons' energy from each band edge, and α is the Fröhlich coupling. The model leaves out short-range forces, which can trap a carrier whatever its α.", "The remaining notes are on the crystal's structure and ground state.", "The gap in r²SCAN is typically 20 to 30% too narrow, by our tests."], "values": {"electron_frohlich_coupling": 0.466, "electron_polaron_binding_meV": 42, "electron_polaron_mass_m_e": 0.23, "hole_frohlich_coupling": 1.34, "hole_polaron_binding_meV": 122, "hole_polaron_mass_m_e": 2.4, "mean_longitudinal_polar_phonon_meV": 90}, "structure": {"cell": {"a": 10.434, "b": 6.445, "c": 7.64, "beta": 133}, "sites": [["Sc", "2a", 0, 0, 0], ["Ga", "2a", 0.0884, 0, 0.6671], ["Ga", "2a", 0.504, 0, 0.0043], ["Ga", "2a", 0.5812, 0, 0.6645], ["Ga", "4b", 0.2518, 0.2526, 0.5012], ["Ga", "4b", 0.338, 0.248, 0.1709], ["N", "2a", 0.1984, 0, 0.9997], ["N", "2a", 0.2771, 0, 0.6679], ["N", "2a", 0.6937, 0, 0.0023], ["N", "2a", 0.7623, 0, 0.6538], ["N", "4b", 0.027, 0.2599, 0.1763], ["N", "4b", 0.4406, 0.2518, 0.5021]], "relaxed_in": "r²SCAN", "starting_structure": "an ordered model of a disordered alloy, made by putting other elements into a structure from the Materials Project or the Crystallography Open Database and relaxing it with the learned potential PET-OMat"}, "ground_state": {"method": "r²SCAN", "program": "dft", "energy_above_hull_meV_per_atom": 71, "magnetic_order": "none"}, "notes_on_the_results": {"notes": ["ε∞ is 5.61 and ε₀ is 10.5, and 1/ε∞ − 1/ε₀, as a mean over directions, is 0.0826. The longitudinal polar modes that screen most lie at about 91 meV.", "Electrons: the conductivity mass is 0.21, and α uses ⟨√m⟩² = 0.21. Summed over the polar modes, α is 0.47, and with a mean phonon of 90 meV the length √(ħ/2mω) is 14.2 Å. The polaron is bound by 42.2 meV, and its mass is 0.23.", "Holes: the conductivity mass is 1.9, and α uses ⟨√m⟩² = 1.7, over 3 bands. Summed over the polar modes, α is 1.34, and with a mean phonon of 90 meV the length √(ħ/2mω) is 4.9 Å. That is only a few atomic spacings, so the model's values are rough. The polaron is bound by 122 meV, and its mass is 2.4. By direction and band, the masses run from about 0.21 to 3.3 or more, so one mass stands for them only roughly."]}, "run_times": {"this_property": ["r²SCAN DFPT Γ-point phonons, permittivity and Born charges with their ground state (16 atoms, 96 k-points, further k-points of its own for the field's response): 2.6 min on 4 vCPUs (AMD EPYC 9R45).", "r²SCAN single point with band energies (16 atoms, 45 k-points, bands at 105 k-points): 17 s on 4 vCPUs (AMD EPYC 9R45).", "Together these used 12 vCPU-minutes."]}}